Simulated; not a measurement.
{"formula": "SrRuO3", "space_group": "I4/mcm", "property": "shifts of the vibrations at Γ with pressure", "method": {"name": "harmonic modes at Γ, from force constants by displacements in r²SCAN, in cells with 2% less and more volume, with the shape and atoms relaxed, in the same magnetic order", "program": "The DFT code, with our own scripts for the modes and their slopes", "known_error": "In our only test on a metal, Sb, the slope was nearly twice the measured one, while in 14 insulators without moments, half of 62 measured slopes, all under 10 cm⁻¹ per GPa, were met within 0.4."}, "notes": ["A Grüneisen parameter is −d ln ν/d ln V, and a slope is that times the frequency over the bulk modulus, both at zero pressure and 0 K.", "A line whose frequency is imaginary or zero is given no shift.", "In our tests, two codes' Grüneisen parameters differed by up to 0.15 for lines above 170 cm⁻¹, and mostly by up to 0.4 for those from 90 to 150, and none under 90 was compared. For a line near 90 cm⁻¹ that pressure softens fast, they were −5.9 and −4.4.", "A negative frequency is an imaginary one.", "The k-points can move a metal's low modes far: in our tests a denser mesh raised one by half in one metal, and made a large imaginary one real in another.", "The remaining notes are on the crystal's structure and ground state.", "A real form can lie above another if it is made at high pressure or temperature. DFT can also misrank two forms, as r²SCAN puts rutile above anatase, and hcp Co above bcc.", "Without a U, r²SCAN can turn an insulating oxide or halide with moments into a metal.", "r²SCAN can give a metal moments that are too large, or that the real one lacks, and can choose the wrong order."], "caution": "Some of these results are doubtful; see the notes after them.", "structure": {"cell": {"a": 5.519, "c": 7.965}, "sites": [["Sr", "4b", 0, 0.5, 0.25], ["Ru", "4c", 0, 0, 0], ["O", "4a", 0, 0, 0.25], ["O", "8h", 0.2059, 0.7059, 0]], "relaxed_in": "r²SCAN", "starting_structure": "a calculated one from the Materials Project"}, "values": {"highest_mode_slope_cm-1_per_GPa": null, "highest_mode_gruneisen_parameter": null, "least_gruneisen_parameter_of_modes_from_50_cm-1": null, "modes": [{"frequency_cm-1": -90, "symmetry": "Eg", "allowed_in": "Raman", "gruneisen_parameter": null, "slope_cm-1_per_GPa": null, "kinetic_energy_and_motion": "O 95%"}, {"frequency_cm-1": 140, "symmetry": "Eu", "allowed_in": "infrared", "gruneisen_parameter": null, "slope_cm-1_per_GPa": null, "kinetic_energy_and_motion": "Sr 62%, Ru 24%"}, {"frequency_cm-1": 145, "symmetry": "Eg", "allowed_in": "Raman", "gruneisen_parameter": null, "slope_cm-1_per_GPa": null, "kinetic_energy_and_motion": "Sr 95%"}, {"frequency_cm-1": 156, "symmetry": "B2g", "allowed_in": "Raman", "gruneisen_parameter": null, "slope_cm-1_per_GPa": null, "kinetic_energy_and_motion": "Sr 100%"}, {"frequency_cm-1": 168, "symmetry": "A2u", "allowed_in": "infrared", "gruneisen_parameter": null, "slope_cm-1_per_GPa": null, "kinetic_energy_and_motion": "Sr 61%, Ru 34%"}, {"frequency_cm-1": 223, "symmetry": "Eu", "allowed_in": "infrared", "gruneisen_parameter": null, "slope_cm-1_per_GPa": null, "kinetic_energy_and_motion": "O 87%"}, {"frequency_cm-1": 237, "symmetry": "A1g", "allowed_in": "Raman", "gruneisen_parameter": null, "slope_cm-1_per_GPa": null, "kinetic_energy_and_motion": "O 100%"}, {"frequency_cm-1": 284, "symmetry": "Eu", "allowed_in": "infrared", "gruneisen_parameter": null, "slope_cm-1_per_GPa": null, "kinetic_energy_and_motion": "Ru 76%, O 24%"}, {"frequency_cm-1": 289, "symmetry": "B1u", "allowed_in": "neither Raman nor infrared", "gruneisen_parameter": null, "slope_cm-1_per_GPa": null, "kinetic_energy_and_motion": "O 100%"}, {"frequency_cm-1": 291, "symmetry": "A2u", "allowed_in": "infrared", "gruneisen_parameter": null, "slope_cm-1_per_GPa": null, "kinetic_energy_and_motion": "O 80%, Ru 18%"}, {"frequency_cm-1": 293, "symmetry": "A1u", "allowed_in": "neither Raman nor infrared", "gruneisen_parameter": null, "slope_cm-1_per_GPa": null, "kinetic_energy_and_motion": "Ru 100%"}, {"frequency_cm-1": 315, "symmetry": "Eu", "allowed_in": "infrared", "gruneisen_parameter": null, "slope_cm-1_per_GPa": null, "kinetic_energy_and_motion": "O 60%, Ru 39%"}, {"frequency_cm-1": 353, "symmetry": "Eg", "allowed_in": "Raman", "gruneisen_parameter": null, "slope_cm-1_per_GPa": null, "kinetic_energy_and_motion": "O 100%"}, {"frequency_cm-1": 398, "symmetry": "B2g", "allowed_in": "Raman", "gruneisen_parameter": null, "slope_cm-1_per_GPa": null, "kinetic_energy_and_motion": "O 100%"}, {"frequency_cm-1": 532, "symmetry": "A2u", "allowed_in": "infrared", "gruneisen_parameter": null, "slope_cm-1_per_GPa": null, "kinetic_energy_and_motion": "O 95%; stretches Ru–O"}, {"frequency_cm-1": 556, "symmetry": "Eu", "allowed_in": "infrared", "gruneisen_parameter": null, "slope_cm-1_per_GPa": null, "kinetic_energy_and_motion": "O 94%; stretches Ru–O"}, {"frequency_cm-1": 600, "symmetry": "B1g", "allowed_in": "Raman", "gruneisen_parameter": null, "slope_cm-1_per_GPa": null, "kinetic_energy_and_motion": "O 100%; stretches Ru–O"}, {"frequency_cm-1": 629, "symmetry": "A2g", "allowed_in": "neither Raman nor infrared", "gruneisen_parameter": null, "slope_cm-1_per_GPa": null, "kinetic_energy_and_motion": "O 100%; stretches Ru–O"}, {"frequency_cm-1": 646, "symmetry": "A2g", "allowed_in": "neither Raman nor infrared", "gruneisen_parameter": null, "slope_cm-1_per_GPa": null, "kinetic_energy_and_motion": "O 100%; stretches Ru–O"}], "bulk_modulus_GPa": 189, "percent_change_of_axes_for_1_percent_of_volume": {"a": 0.36, "c": 0.28}}, "measured": ["Measured on SrRuO3 (Pnma): bulk modulus 171.5 GPa (polycrystal, speeds of sound).", "Measured on SrRuO3 (orthorhombic perovskite, Pnma): bulk modulus 192 GPa (powder, 300 K, high-pressure XRD equation of state)."], "ground_state": {"method": "r²SCAN", "program": "dft", "energy_above_hull_meV_per_atom": 6, "magnetic_order": "ferromagnetic"}, "notes_on_the_results": {"notes": ["If it's really a metal, free electrons largely hide the infrared lines.", "An imaginary frequency means that in r²SCAN the crystal would distort along that vibration. Moving the atoms along the vibration at 90i cm⁻¹ would lower the space group to C2/c or C2/m, or further, depending on how its components are combined.", "No shift counts as a value, since the structure is unstable as calculated.", "Its harmonic spectrum, by frozen waves, has a mode of 90i cm⁻¹ at Γ, so the crystal may distort at 0 K, and all of this is for the undistorted structure. r²SCAN can invent an imaginary mode in a magnetic metal: in our test it gave a stable ferromagnet (hcp Co) a large one, in two programs.", "The remaining notes are on the crystal's structure and ground state.", "The crystal lies 6 meV per atom above another structure of this formula, one from the Materials Project in space group Pnma.", "The Ru ions lie on a symmetry axis and, by a rough count from the net moment, may have their d level partly filled, and no run started from a Jahn–Teller distortion that alternates from ion to ion. So r²SCAN could have missed a gap that needs such a distortion, or an order of the orbitals or charges.", "The ground state leaves out spin–orbit coupling, which is strong on Ru, and can change or remove the moments, and with them the order and any gap."]}, "run_times": {"this_property": ["r²SCAN relaxation in a fixed cell, 7 runs (10 atoms, 9×9×9 k-mesh, spin-polarised): from 10 s (1 step) to 18 s (3 steps) on 16 vCPUs (AMD EPYC), summing to 91 s.", "r²SCAN finite-difference Γ-point phonons with their ground state, 3 runs (10 atoms, 9×9×9 k-mesh, spin-polarised): 5.1 to 5.6 min each on 16 vCPUs (AMD EPYC), summing to 16 min.", "Together these used 4.7 vCPU-hours."]}}